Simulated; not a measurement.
{"formula": "La3Se4", "space_group": "I-43d", "property": "sound speeds, the Debye temperature, and rough estimates of the thermal conductivity", "method": {"name": "Christoffel's equation for sound, starting from the crystal as relaxed in r²SCAN+D4", "program": "dft", "run_in": "r²SCAN+D4", "by_quantity": ["Debye temperature, longitudinal speed of sound, transverse speed of sound: r²SCAN+D4, from the elastic constants"], "in_general": "The elastic constants, from strained cells in the ground state's own method, give the speeds and the Debye temperature. Cahill's model gives the conductivity of a glass, and Slack's formula a rough one for the crystal, with no scattering calculated and the anharmonicity guessed from Poisson's ratio. In our test on 51 measured crystals, with r²SCAN's elastic constants, Slack's was typically off by a factor of 2.6, either way. The ground state's own program gives the stresses. Our own scripts fit the elastic constants to them, and apply the published formulas."}, "caution": "Some of these results are doubtful; see the notes after them.", "structure": {"cell": {"a": 9.071}, "sites": [["La", "12a", 0.375, 0, 0.25], ["Se", "16c", 0.0749, 0.0749, 0.0749]], "relaxed_in": "r²SCAN+D4", "starting_structure": "a measured one from the Crystallography Open Database"}, "values": {"longitudinal_sound_speed_of_a_polycrystal_in_km/s": 4.02, "shear_sound_speed_of_a_polycrystal_in_km/s": 1.99, "Debye_mean_of_the_sound_speeds_in_km/s": 2.23, "highest_sound_speed_in_any_direction_in_km/s": 4.02, "lowest_sound_speed_in_any_direction_in_km/s": 1.99, "acoustic_impedance_of_a_polycrystal_in_MRayl": 26.2, "Debye_temperature_from_the_elastic_constants_in_K": 223, "least_lattice_thermal_conductivity_at_300_K_by_Cahill's_model_in_W/(m_K)": 0.48, "lattice_thermal_conductivity_at_300_K_by_Slack's_formula_in_W/(m_K)": null}, "notes_on_the_results": {"notes": ["Sound, from the elastic constants by the DFT code's r²SCAN+D4: in a polycrystal 4.02 km/s lengthwise and 1.99 in shear, from a bulk modulus of 70.7 GPa, a shear modulus of 25.8 GPa and a density of 6.52 g/cm³. Its acoustic impedance is 26.2 MRayl.", "The three waves' speeds in km/s are 4.02, 1.99 and 1.99 along a. Over all directions they range from 1.99 to 4.02.", "Debye temperature: 223 K, from a mean speed of 2.23 km/s, which is over the single crystal's directions and weights the slowest waves most.", "Cahill's model gives 0.48 W/(m K) at 300 K for the conductivity that its lattice would have as a glass, which is roughly the least that it could have.", "In r²SCAN+D4 it is a metal, whose electrons carry and scatter heat, so Slack's estimate is left out.", "A strain moves atoms by up to 0.08 Å, so a constant may depend on the strain's size.", "A scan of these strained cells with the program dftd4 found no sharp step in D4."]}, "run_times": {"this_calculation": ["r²SCAN+D4 relaxation in a fixed cell for the elastic constants, 3 runs (14 atoms, 9×9×9 k-mesh): from 28 s (2 steps) to 6.8 min (6 steps) on 16 vCPUs (AMD EPYC), summing to 10 min.", "r²SCAN+D4 single point for the elastic constants (14 atoms, 9×9×9 k-mesh): 15 s on 16 vCPUs (Intel Xeon).", "dftd4, D4 dispersion coefficients under strain (14 atoms): 1 s on 4 vCPUs (Intel Xeon).", "Together these used 2.8 vCPU-hours."]}}